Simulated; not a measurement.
{"formula": "In4AsP3", "space_group": "P-43m", "property": "a dopant's or impurity's charge states, levels and formation energy", "of": {"defect": "Bi on P's site"}, "series": ["Guests on P's site in In4AsP3 (P-43m)", "Bi on P's site in different crystals"], "results": {"r²SCAN+rVV10": {"method": {"name": "r²SCAN+rVV10 supercell at one k-point, searched from several starting structures in PBEsol, corrected for its size, and set against HSE06's band edges, with the energies of the states that are stable or nearly so from a larger supercell of 96 atoms at four k-points", "program": "VASP 6.6.1 for the supercells and the alignment of the band edges, and our DFT code for the host's permittivities, gap in HSE06 and competing phases, with our own scripts for the search, the relaxations and the size correction", "known_error": "As it's run here, against 16 measured levels of s and p elements on a site (12 in Si or Ge), this method was 0.09 eV off on average, or 7% of the gap (34% at worst), where guessing mid-gap is 31% off. That passed our mark. It gave no value for 2 more. The tests of the method as it's run here weren't blind: the calculation, and our rules for which values count, were refined after results on those cases had been seen, though nothing was fitted to them. Formation energies were checked only for 8 interstitial 3d metals in Si, and were 0.43 eV (16%) from measured ones on average, and mostly too low.", "formation_energies": "They are VASP's, all lowered by 0.04 eV, which is our DFT code's difference from it on single points at a charge of 0, each with its own elements. That is because VASP's PAW files here are lighter."}, "values": {"host_band_gap_in_HSE06_eV": 1.15, "stable_charges": [0], "transition_levels": [], "formation_energy_with_fermi_level_at_valence_band_top_eV": {"+1": 0.64, "0": 0.49}, "formation_energy_with_fermi_level_in_mid_gap_eV": 0.49, "growth_for_these_energies": {"favours_the_defect": "most", "chemical_potentials_from_elements_at_0_K_eV": {"Bi": 0.0, "P": -0.62}, "in_equilibrium_with": ["solid InBi from the Materials Project", "solid InP from the Materials Project"]}}, "bader_charges": {"method": "Bader's partition of r²SCAN+rVV10's density in our DFT code, on VASP's structures and spins, in units of e. They are usually much smaller than formal charges.", "by_the_cell's_charge": {"0": {"guest": -0.53, "atom_that_it_replaces": -0.96, "nearest_neighbours": [{"element": "In", "count": 4, "mean_charge": 0.8, "in_the_perfect_crystal": 0.93}]}}}, "second_code": {"method": "Our DFT code repeated the stable states in r²SCAN+rVV10 as single points on VASP's structures and spins, with its own PAW files and its own energies of the elements. It then searched each for a lower electronic state, with the spin free and the atoms held. The structures, the band edges, any change in a larger supercell and any hydrogen-like estimate are taken from the first calculation, so those aren't checked.", "formation_energy_from_the_elements_in_mid_gap": {"VASP_eV": 1.15, "dft_eV": 1.11, "difference_as_percent": -3.2}, "search_by_charge": {"0": "It found no state more than 0.05 eV lower."}}}, "HSE06": {"method": {"name": "HSE06 supercell at one k-point, with the atoms relaxed from where r²SCAN+rVV10 left them after a search in PBEsol, and corrected for its size, with r²SCAN+rVV10's changes of energy in a larger supercell of 96 atoms at four k-points", "program": "Our DFT code, after the semilocal runs in VASP 6.6.1, with our own scripts for the search, the relaxations and the size correction", "known_error": "As it's run here, against 18 measured levels of s and p elements on a site (13 in Si or Ge), this method was 0.08 eV off on average, or 9% of the gap (36% at worst), and mostly too high, where guessing mid-gap is 32% off. That passed our mark. The tests of the method as it's run here weren't blind: the calculation, and our rules for which values count, were refined after results on those cases had been seen, though nothing was fitted to them."}, "values": {"host_band_gap_eV": 1.15, "stable_charges": [0], "transition_levels": []}}, "DD-RSH-CAM": {"method": {"name": "DD-RSH-CAM supercell at one k-point, with the atoms relaxed from where r²SCAN+rVV10 left them after a search in PBEsol, and corrected for its size, with r²SCAN+rVV10's changes of energy in a larger supercell of 96 atoms at four k-points", "program": "Our DFT code, after the semilocal runs in VASP 6.6.1, with our own scripts for the search, the relaxations and the size correction", "known_error": "As it's run here, against 16 measured levels of s and p elements on a site (13 in Si or Ge), this method was 0.10 eV off on average, or 10% of the gap (42% at worst), and mostly too high, where guessing mid-gap is 31% off. That passed our mark. It gave no value for 2 more. The tests of the method as it's run here weren't blind: the calculation, and our rules for which values count, were refined after results on those cases had been seen, though nothing was fitted to them."}, "values": {"host_band_gap_eV": 1.18, "stable_charges": [0], "transition_levels": []}}}, "formation_energy_from_the_elements_in_mid_gap": {"about": "The guest comes from its element at 0 K, and any atom that it replaces returns to its own, so no compound limits their chemical potentials. The Fermi level is in the middle of HSE06's gap, and each method has its own lowest charge there. The elements have r²SCAN's structures and magnetic orders in each method, but for weak moments and moves worth under 0.05 eV, and any change that r²SCAN found in a larger supercell is added in each. Unless it's noted otherwise, the r²SCAN and rev-vdW-DF2 values are VASP's, shifted by our DFT code's difference from it on single points in r²SCAN. The HSE06 value comes from the same code and supercells as its levels, with no dispersion forces. The rev-vdW-DF2 value comes from single points in VASP on r²SCAN's structures and spins, at each charge within 0.5 eV of the lowest in r²SCAN. HSE06's and rev-vdW-DF2's formation energies haven't been checked against measurements.", "r²SCAN+rVV10": {"program": "VASP, shifted towards our DFT code", "charge": 0, "energy_eV": 1.11}, "HSE06": {"program": "our DFT code", "charge": 0, "energy_eV": 1.12, "by_charge_with_fermi_level_at_valence_band_top_eV": {"0": 1.12}}, "rev-vdW-DF2": {"program": "VASP, shifted towards our DFT code", "charge": 0, "energy_eV": 1.16}, "agreement": {"on_the_sign": "they agree", "spread_eV": 0.05, "spread_as_percent_of_the_mean_size": 4}}, "explaining_quantities": {"about": "These are for the first supercell, and the charges that came out stable, except those whose energy is only an estimate. Each functional relaxes from the last one's structure, and stops once it's predicted to gain under 8 meV more (16 in r²SCAN, after its first step), so distances may be a few hundredths of an Å off its own minimum, or still the last one's. One k-point can split bonds that should be equal, by as much as 6% for a soft centre in a narrow gap, and so a splitting of that size doesn't show a real distortion. A guest's move off its site may be false too. Orbitals are Kohn–Sham ones at the supercell's one k-point, which misses the band edges, and count from that functional's own valence-band top with no correction for the cell's charge, so they aren't transition levels. The nearest atoms needn't all be bonded.", "host_band_edges_on_r²SCAN+rVV10's_structure_with_the_mean_potentials_aligned": {"r²SCAN+rVV10": {"valence_band_top_eV": 0.0, "conduction_band_bottom_eV": 0.81}, "HSE06": {"valence_band_top_eV": -0.21, "conduction_band_bottom_eV": 0.93}}, "host_static_permittivity_in_r²SCAN_principal_values": [13.2, 13.2, 13.2], "r²SCAN+rVV10": {"moments_and_shares": "within VASP's atomic spheres", "nearest_atoms_of_the_replaced_atom_Å": {"In": [2.56, 2.56, 2.56, 2.56]}, "by_charge": {"0": {"nearest_atoms_Å": {"In": [2.81, 2.81, 2.82, 2.82]}, "guest_off_its_site_Å": 0.0, "largest_move_of_a_host_atom_Å": 0.26, "the_cell's_moment_μB": 0, "highest_filled_orbital": {"eV": -0.33, "percent_on_the_guest": 29}, "lowest_empty_orbital": {"eV": 2.09, "percent_on_the_guest": 1}}}}, "HSE06": {"moments_and_shares": "Hirshfeld's and Voronoi's, in our DFT code", "nearest_atoms_of_the_replaced_atom_Å": {"In": [2.56, 2.56, 2.56, 2.56]}, "by_charge": {"0": {"nearest_atoms_Å": {"In": [2.78, 2.78, 2.79, 2.79]}, "guest_off_its_site_Å": 0.01, "largest_move_of_a_host_atom_Å": 0.23, "the_cell's_moment_μB": 0, "highest_filled_orbital": {"eV": -0.39, "percent_on_the_guest": 19}, "lowest_empty_orbital": {"eV": 2.51, "percent_on_the_guest": 1}}}}, "DD-RSH-CAM": {"moments_and_shares": "Hirshfeld's and Voronoi's, in our DFT code", "nearest_atoms_of_the_replaced_atom_Å": {"In": [2.56, 2.56, 2.56, 2.56]}, "by_charge": {"0": {"nearest_atoms_Å": {"In": [2.79, 2.79, 2.8, 2.8]}, "guest_off_its_site_Å": 0.01, "largest_move_of_a_host_atom_Å": 0.24, "the_cell's_moment_μB": 0, "highest_filled_orbital": {"eV": -0.37, "percent_on_the_guest": 20}, "lowest_empty_orbital": {"eV": 2.54, "percent_on_the_guest": 1}}}}}, "structure": {"host": {"relaxed_in": "r²SCAN+rVV10", "relaxed_by": "our DFT code", "cell": {"a": 5.934}, "sites": [["In", "4e", 0.2539, 0.2539, 0.2539], ["As", "1a", 0, 0, 0], ["P", "3c", 0, 0.5, 0.5]], "starting_structure": "an ordered model of a disordered alloy, made by putting other elements into a structure from the Materials Project or the Crystallography Open Database and relaxing it with the learned potential PET-OMat"}, "defect_in_r²SCAN+rVV10": {"supercell_vectors_Å": [[-5.934, -5.934, 5.934], [-5.934, 5.934, 5.934], [-5.934, 0.0, -11.868]], "the_16_nearest_atoms_from_the_guest_by_charge_Å": {"0": [["In", -1.66, -1.61, 1.6], ["In", 1.66, 1.61, 1.61], ["In", 1.66, -1.62, -1.6], ["In", -1.66, 1.61, -1.61], ["P", -3.02, 0.0, 2.99], ["P", 3.02, 0.0, -3.0], ["As", 0.0, -3.02, 3.01], ["As", 0.0, 3.02, 3.01], ["P", 3.02, 0.0, 3.02], ["As", -0.01, -3.02, -3.02], ["P", 3.02, 3.02, 0.0], ["As", 0.0, 3.03, -3.02], ["P", -3.02, 3.02, -0.01], ["P", 3.02, -3.02, 0.0], ["P", -3.02, 0.0, -3.03], ["P", -3.03, -3.02, 0.0]]}}}, "notes": {"on all the methods": ["Charges from +4 to −2 were calculated, in a supercell of 48 atoms whose images lie 10.3 Å apart. There, at one mean-value k-point, away from Γ, VASP relaxed 34 defect structures with PBEsol, and then, with r²SCAN+rVV10, the best at each charge that the defect held. A relaxation stops, often at its first step in the second functional, once it is predicted to gain under 4 meV more in the first or 8 meV in the second (16 after its first step), and that gain is counted. One that runs out of steps may have up to 50 meV left. The size correction (after Kumagai and Oba) uses a static permittivity of 13.2. Of the structures in PBEsol, 8 began from random distortions, at charges of +1 and 0. Where PBEsol left other forms near the best there, the lowest few were relaxed in r²SCAN+rVV10 too. Last, one in PBEsol began from the best structure of a nearby charge. That stage found no clearly lower state that is counted.", "Spin–orbit coupling is left out, and could move a level in the 6p shell of Bi by half an eV or more, though hardly one in its 6s shell.", "An electron that might trap itself beside it wasn't sought.", "Only the nearest neighbours are listed, so longer bonds may be left out.", "Every value leaves out spin–orbit coupling, which in r²SCAN+rVV10 narrows the host's gap by 0.05 eV (6%).", "The host was relaxed with its symmetry kept. On a coarser k-mesh that both codes took, VASP's gap with the supercell's PAW files differs from our DFT code's in HSE06 by −0.004 eV (−0.3%), and in DD-RSH-CAM by −0.033 eV (−2.8%).", "DD-RSH-CAM's share of exact exchange comes from the electronic permittivity in r²SCAN, and wasn't made self-consistent. Fitted to the screening in the random-phase approximation on r²SCAN's bands, its inverse range is 1.20 Å⁻¹.", "The search can still miss a lower structure. In 91 settled defects of a random sample, twelve further random starting structures at each charge that they held lowered the least energy at some Fermi level by over 0.1 eV in 11, in r²SCAN's first supercell. The median of those falls was 0.4 eV (17% of the gap), and the largest 1.9 eV. Counting unstable charges too, 27 of 424 states fell by over 0.1 eV. This record's values include no such further random structures.", "To scale any error here, 0.1 eV is 8.7% of this crystal's gap in HSE06. The tests and other runs of ours that the methods' notes cite mostly used earlier builds of the programs."], "on r²SCAN+rVV10": ["Aligned by the mean electrostatic potential, HSE06's valence-band top lies 0.21 eV below r²SCAN+rVV10's, and its conduction-band bottom 0.12 eV above r²SCAN+rVV10's, whose gap is 0.81 eV with the supercell's settings. Unless it is said below, a deep level stays put while those edges move, so its depth changes by that edge's shift.", "With r²SCAN+rVV10, VASP also relaxed the states that are stable or nearly so in a larger supercell, of 96 atoms whose images lie 14.5 Å apart, and corrected them likewise. That changed their energies by +0.02 eV at 0. In that cell they and the perfect crystal were last relaxed with four k-points in place of one, which by itself changed their energies by up to 0.02 eV. One more state was run in that cell, but at a charge of +1, a carrier that was held in the first cell didn't stay localised there by our test, which can be too strict, so its energy is less sure. The results include those changes, while the structures are the first cell's. Any other charge takes the change of the nearest one that was repeated. Counting from the valence-band top, the first cell alone gave no level in the gap.", "The defect is neutral at every Fermi level, with no level in the gap. No positive state was found to be stable in the gap (though the crossing (+1/0) lies only 0.16 eV inside the valence band).", "At a charge of 0, it has 4 In at 2.82 Å, where P had 4 In at 2.56 Å.", "These energies put the crystal 4 meV per atom above its competing phases of other formulas, which is within the functional's error, so it is taken as level with them, which narrows the chemical potentials' range or fixes them.", "With the Fermi level at the valence-band top, the formation energy is 2.96 eV at a charge of +4, 2.07 eV at +3 and 5.19 eV at −2. By these runs those charges are never stable, and in a larger cell the defect may not keep them.", "At a charge of +2, where it isn't stable, the last carriers may be the band's own, which only so small a cell holds near the defect.", "The chemical potentials rest on energies at 0 K in r²SCAN+rVV10, by our DFT code, of the elements, the host and any competing phases, each relaxed within its symmetry and searched for lower magnetic states in small cells. Those phases were picked from lists of known and predicted crystals by earlier calculations and learned potentials' estimates, so one may have been missed. Unmeasured cells that seem to be only the host with a little of the guest weren't counted.", "The formation energy depends only on the difference between the two chemical potentials, and other pairs may give the same."], "on HSE06": ["Our DFT code then relaxed the perfect cell and six of the defect's structures in HSE06, on the same lattice but without dispersion forces. The perfect cell's atoms hardly moved. The valence-band top and the gap of 1.15 eV are HSE06's by our DFT code for the crystal's own cell, whose atoms were relaxed likewise, but on a k-mesh and with its symmetry kept. That hardly changed the gap.", "At each structure's end our DFT code searched for a lower electronic state, with the net spin free. The atoms were held in that search, so it can miss a state that is lower only once they have moved. For the states that count it found none more than 0.03 eV lower.", "With r²SCAN+rVV10, VASP also relaxed the states that are stable or nearly so in a larger supercell, of 96 atoms whose images lie 14.5 Å apart, and corrected them likewise. That changed their energies by +0.02 eV at 0. In that cell they and the perfect crystal were last relaxed with four k-points in place of one, which by itself changed their energies by up to 0.02 eV. One more state was run in that cell, but at a charge of +1, a carrier that was held in the first cell didn't stay localised there by our test, which can be too strict, so its energy is less sure. HSE06 wasn't run in that cell, and its energies at those charges are given the same changes. Any other charge takes the change of the nearest one that was repeated.", "The defect is neutral at every Fermi level, with no level found in the gap. No positive state was found to be stable in the gap (though the crossing (+1/0) lies only 0.27 eV inside the valence band). No negative state was found to be stable in the gap.", "Counting from the valence-band top, the study from r²SCAN+rVV10's energies, in the same gap, has no level in the gap.", "At a charge of 0, it has 4 In at 2.79 Å, where P had 4 In at 2.56 Å.", "The defect's own relaxation in HSE06 gained 0.04 eV at +4, 0.01 eV at +3, 0.01 eV at +2, 0.00 eV at +1, 0.01 eV at 0 and 0.02 eV at −2."], "on DD-RSH-CAM": ["Our DFT code then relaxed the perfect cell and six of the defect's structures in DD-RSH-CAM, on the same lattice but without dispersion forces. The perfect cell's atoms hardly moved. The valence-band top and the gap of 1.18 eV are DD-RSH-CAM's by our DFT code for the crystal's own cell, whose atoms were relaxed likewise, but on a k-mesh and with its symmetry kept. That hardly changed the gap. DD-RSH-CAM's share of exact exchange falls from 100% at short range to 10% at long range, which is the inverse of the crystal's electronic permittivity, and is half way between at 0.4 Å.", "At each structure's end our DFT code searched for a lower electronic state, with the net spin free. The atoms were held in that search, so it can miss a state that is lower only once they have moved. For the states that count it found none more than 0.03 eV lower.", "With r²SCAN+rVV10, VASP also relaxed the states that are stable or nearly so in a larger supercell, of 96 atoms whose images lie 14.5 Å apart, and corrected them likewise. That changed their energies by +0.02 eV at 0. In that cell they and the perfect crystal were last relaxed with four k-points in place of one, which by itself changed their energies by up to 0.02 eV. One more state was run in that cell, but at a charge of +1, a carrier that was held in the first cell didn't stay localised there by our test, which can be too strict, so its energy is less sure. DD-RSH-CAM wasn't run in that cell, and its energies at those charges are given the same changes. Any other charge takes the change of the nearest one that was repeated.", "The defect is neutral at every Fermi level, with no level found in the gap. No positive state was found to be stable in the gap (though the crossing (+1/0) lies only 0.20 eV inside the valence band). No negative state was found to be stable in the gap.", "Counting from the valence-band top, the study from r²SCAN+rVV10's energies, in HSE06's gap of 1.1 eV, has no level in the gap.", "At a charge of 0, it has 4 In at 2.79 Å, where P had 4 In at 2.56 Å.", "The defect's own relaxation in DD-RSH-CAM gained 0.02 eV at +4, 0.01 eV at +3, 0.01 eV at +2, 0.00 eV at +1, 0.00 eV at 0 and 0.01 eV at −2."]}, "run_times": ["HSE06 single point, with a search for lower states, in our DFT code (48 atoms): 139 s on 8 vCPUs (AMD EPYC).", "HSE06 relaxation, with a search for lower states, in our DFT code, 7 runs (48 atoms): 65 to 831 s each on 8 vCPUs (AMD EPYC, Intel Xeon).", "HSE06 band edges of the host in our DFT code (8 atoms): 8 s on 16 vCPUs (AMD EPYC).", "HSE06 relaxation of the host's own cell in our DFT code (8 atoms): 31 s on 8 vCPUs (Intel Xeon).", "HSE06 band edges of the host in our DFT code (8 atoms): 15 s on 8 vCPUs (AMD EPYC).", "DD-RSH-CAM single point, with a search for lower states, in our DFT code (48 atoms): 132 s on 8 vCPUs (AMD EPYC).", "DD-RSH-CAM relaxation, with a search for lower states, in our DFT code, 7 runs (48 atoms): 64 to 726 s each on 8 vCPUs (AMD EPYC, Intel Xeon).", "DD-RSH-CAM band edges of the host in our DFT code (8 atoms): 11 s on 16 vCPUs (AMD EPYC).", "DD-RSH-CAM relaxation of the host's own cell in our DFT code (8 atoms): 18 s on 8 vCPUs (AMD EPYC).", "DD-RSH-CAM band edges of the host in our DFT code (8 atoms): 14 s on 8 vCPUs (AMD EPYC).", "HSE06 single point of a reference in our DFT code, 2 runs (2 to 4 atoms): 9 to 16 s each on 8 vCPUs (AMD EPYC).", "r²SCAN+rVV10 single point, with a search for lower states, in our DFT code, 2 runs (48 atoms): 34 to 86 s each on 8 vCPUs (AMD EPYC, Intel Xeon).", "r²SCAN+rVV10 single point of a reference in our DFT code, 2 runs (2 to 4 atoms): 4 to 6 s each on 8 vCPUs (AMD EPYC, Intel Xeon)."]}